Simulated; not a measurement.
{"formula": "YRhAg2", "space_group": "I4/mmm", "property": "orbital make-up of the electronic states", "method": {"name": "r²SCAN, with Löwdin's projections of the states", "program": "our DFT code", "known_error": "In our tests on 61 crystals, our DFT code and VASP agreed within 0.05 eV on a centre and 1 point on a share nine times in ten, but another choice of orbitals often changes a share by 10 to 60% of itself, and typically moves a centre by 0.1 eV, or by 0.3 for an early metal's d and 0.7 for a metal's p."}, "notes": ["Our DFT code projects the states on free atoms' orbitals, made orthogonal by Löwdin's method, and our own script averages over energy, so counts and shares are approximate.", "A shell's centre is the mean energy of the middle 80% of its filled states, over all its element's atoms, and its marks are the means around their 10% and 90% points. Its count includes its share of the bonds, so a formally empty shell has one too.", "Energies are from the Fermi level, and states are counted down to −12 eV, or −17 for Y 4d. A shell may have gaps between its marks, so its centre is a mean and needn't be a level. Weight in a distant band can pull a mark far out, and the centre too.", "Densities of states are of both spins, and are converged to about 5%, except beside narrow peaks and in dips. Those at the Fermi level are averaged over about 0.1 eV, so beside a steep edge they take in its tail.", "The d shell of Y is wide enough to take in part of the neighbours' states, so its weight in the filled states and at the Fermi level can be too high."], "caution": "Some of these results are doubtful; see the notes after them.", "values": {"filled_shells": {"Y 4d": {"electrons_per_atom": 2.2, "centre_eV": -2.43, "lower_mark_eV": -5.3, "upper_mark_eV": -0.5}, "Rh 4d": {"electrons_per_atom": 8.6, "centre_eV": -1.74, "lower_mark_eV": -3.3, "upper_mark_eV": -0.9}, "Ag 4d": {"electrons_per_atom": 9.8, "centre_eV": -4.87, "lower_mark_eV": -5.8, "upper_mark_eV": -3.5}}, "states_at_the_fermi_level_per_eV_per_atom": 0.3, "mean_states_per_eV_per_atom_in_ranges_from_the_fermi_level": {"−1.5 to 0 eV": 0.84, "−0.3 to 0 eV": 0.33, "0 to 0.3 eV": 0.27, "0 to 1.5 eV": 0.27}, "shares_at_the_fermi_level_percent": {"Y 4d": 37, "Rh 4d": 20, "Ag 4d": 3, "the rest": 40}, "states_at_the_fermi_level_per_eV_per_atom_of_its_element": {"Y 4d": 0.46, "Rh 4d": 0.25, "Ag 4d": 0.017}}, "structure": {"cell": {"a": 3.957, "c": 9.338}, "sites": [["Y", "2a", 0, 0, 0], ["Rh", "2b", 0, 0, 0.5], ["Ag", "4d", 0, 0.5, 0.25]], "relaxed_in": "r²SCAN", "starting_structure": "a calculated one from the Alexandria database"}, "ground_state": {"method": "r²SCAN", "program": "our DFT code", "energy_above_hull_meV_per_atom": 23, "magnetic_order": "none"}, "notes_on_the_results": {"notes": ["Within 1.5 eV of the Fermi level the density of states, per eV and atom and averaged over about 0.1 eV, is highest (1.64) at −1.20 eV. It stays above half of that from −2.58 to −0.68 eV, which reaches beyond those 1.5 eV. Within 1.5 eV of the Fermi level it is lowest (0.20) at +0.45 eV.", "The rest of the states lies in shells that aren't named, such as most elements' outer s, or in no orbital, as between the atoms. At the Fermi level it is so large that the named shells are a poor description. Most metals' empty p shells aren't projected on, so their neighbours' counts and shares take in part of that weight."]}, "run_times": {"this_property": ["Our DFT code, r²SCAN single point with density of states (4 atoms, 10×10×10 k-mesh, 18×18×18 k-mesh for the density of states): 28 s on 4 vCPUs (AMD EPYC)."]}}